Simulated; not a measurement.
{"material": "amorphous SiO₂/largely crystalline HfO₂ with an oxide layer of 50% La and 50% Th", "family": "dipole layers between amorphous silica and largely crystalline hafnia", "design": {"dopant": "Th", "codopant": "La", "share": 50}, "added_cations_1e14_per_cm2": {"La": 3.63, "Th": 3.63}, "method": "Learned potentials made this structure. NEP89 quenched the two films, and PET-MAD relaxed them, and then, with every mass set to 25 u, melted the middle of the stack at 5000 K, held it at 3200 K for 4.5 ps, cooled it to 1400 K in 9 ps and then to 100 K, and relaxed it. r²SCAN at 500 eV (PAW, Γ point, dipole correction) then relaxed it for up to 12 steps, towards 0.12 eV/Å. Atoms tagged 0 stayed where the potentials put them, and those tagged 2 moved as one body. The undoped stacks' and crystalline oxides' values were calculated beforehand in the DFT code, with the same PAW files. A threshold shift is the vacuum step of a blank, which is the same stack with a layer of HfO₂, less this stack's.", "check_against_measurements": "This method missed its check: for six elements, differences between mean shifts were 0.32 V off, where 0.25 was allowed and predicting no change gives 0.44. That supports a large change's direction, and not its size. The other quantities are unchecked. No measured shift was compared for Th.", "limits": "There is no silicon channel, gate metal or fixed charge, and the layer was put at the interface by hand. The potentials have no explicit long-range electrostatics. PET-MAD's energies favour large dipoles more than r²SCAN's do, so it probably exaggerates differences between layers. The slab's free faces can set its gap. The melt's height is fixed by an assumed volume for each oxide, which the added thickness mostly repeats.", "note": "This is one small glass. Its step scatters from glass to glass by 0.6 to 1.2 V, depending on the layer, so only the mean of many is a prediction. A state's shares are as the DFT code divides it among the atoms, and another division would give other shares.", "zero_of_the_shifts": "The blank only adds HfO₂ to HfO₂, which should shift nothing, yet its vacuum step lies 0.26 ± 0.05 V from that of the stack with no layer, for an unknown cause. So the zero of these shifts is unsure by about that much, and those from the blank were mostly more negative than the measured ones.", "threshold_shift_of_all_cells_V": {"mean": -0.472, "standard_error": 0.069, "cells": 128, "mean_from_the_stack_with_no_layer": -0.207}, "r2SCAN": {"vacuum_step_hafnia_less_silica_eV": -2.967, "slab_gap_eV": 1.819, "highest_filled_state_shares": {"O": 0.93, "Si": 0.07, "Hf": 0.0, "La": 0.0, "Th": 0.0}, "lowest_empty_state_shares": {"O": 0.4, "Si": 0.0, "Hf": 0.6, "La": 0.0, "Th": 0.0}, "threshold_shift_V": 1.105, "largest_force_left_eV_per_angstrom": 0.109, "dopants": {"La": {"effective_coordination_number": 4.68, "oxygen_bond_angstrom": 2.414, "share_of_its_oxygens_on_Si": 0.59, "share_of_its_oxygens_on_Hf": 0.41}, "Th": {"effective_coordination_number": 5.25, "oxygen_bond_angstrom": 2.314, "share_of_its_oxygens_on_Si": 0.52, "share_of_its_oxygens_on_Hf": 0.43}}, "Si_O_Si_bridges": 38, "oxygens_on_one_Si": 20, "O_O_bonds": 0}, "structure_from_the_learned_potentials": {"cell_angstrom": [10.5, 10.5, 30.0], "elements": "O O O O Si O Si O O O O O Si O O Si Si Si O Si Si O O O Si O Si O O Si O O O Si O O O O O Si Si O O Si O O O O O Si Si O O O O O O Si Si O Si O O O Si Si O O Si O O Si O Hf Hf O O O O O O O O O O O O Hf O O Hf Hf O O O Hf Hf O O Hf O Hf Hf O Hf Hf Hf Hf O O Hf O Hf O O O O O O O O O O Hf O O O O Hf Hf Hf Hf O O O O Hf O Hf O O Hf O O La O O O O O Th La Th O O Th O La O O La O O Th O O", "tags": "0100111100100001010001101111000100100000111011001000101111110001101011012121122222111221122212221112111211211122221211112111212221121222222121111111111111111111111111", "positions_angstrom": [[7.958, 3.794, 7.808], [6.267, 8.846, 10.247], [5.118, 6.359, 5.508], [9.864, 5.05, 6.258], [2.894, 9.74, 9.732], [1.452, 7.414, 13.76], [3.723, 5.064, 10.766], [8.099, 2.683, 12.408], [9.252, 0.925, 7.96], [0.346, 1.408, 5.827], [7.248, 4.91, 11.793], [6.62, 9.999, 7.822], [1.799, 3.466, 8.771], [5.679, 4.941, 7.597], [5.818, 0.955, 5.649], [3.621, 6.207, 17.524], [1.825, 1.175, 6.504], [6.705, 10.156, 11.102], [1.164, 7.209, 6.715], [4.845, 2.131, 6.2], [5.746, 4.946, 5.964], [5.13, 5.984, 10.596], [9.763, 4.79, 13.056], [1.703, 10.051, 6.51], [1.001, 1.372, 10.603], [5.506, 0.585, 11.578], [7.897, 8.264, 13.102], [7.52, 4.331, 14.348], [5.318, 7.782, 7.838], [0.31, 5.913, 7.289], [3.46, 8.271, 6.163], [2.569, 6.023, 11.372], [8.858, 8.914, 8.989], [5.643, 9.071, 8.771], [6.94, 7.276, 12.27], [2.117, 8.838, 8.589], [7.311, 4.863, 5.5], [4.976, 3.59, 5.448], [1.847, 2.175, 7.792], [2.095, 8.552, 6.99], [8.381, 7.383, 8.44], [3.631, 10.158, 16.165], [7.754, 0.519, 10.202], [9.296, 1.217, 6.33], [4.813, 7.653, 14.508], [3.173, 4.09, 9.542], [4.357, 10.012, 9.089], [9.771, 6.56, 8.315], [7.667, 7.366, 7.084], [6.4, 3.652, 8.281], [5.002, 7.804, 6.238], [8.697, 2.614, 5.754], [7.673, 6.632, 9.78], [8.28, 0.032, 5.781], [10.274, 0.286, 10.253], [2.437, 9.427, 18.547], [0.841, 2.876, 9.966], [8.994, 10.498, 9.241], [8.28, 4.234, 12.869], [2.619, 8.922, 11.086], [6.719, 10.214, 6.185], [3.318, 1.574, 5.926], [5.481, 2.404, 7.71], [6.245, 3.449, 9.863], [2.752, 9.077, 16.944], [8.514, 4.124, 6.312], [2.341, 0.744, 9.958], [6.064, 8.851, 5.56], [6.703, 6.265, 10.998], [7.539, 9.749, 12.455], [1.253, 4.799, 8.022], [6.671, 3.072, 15.114], [6.319, 2.421, 22.728], [9.069, 9.466, 20.476], [7.783, 2.418, 24.121], [2.45, 7.651, 20.414], [2.437, 4.036, 20.183], [1.066, 5.921, 22.731], [1.066, 9.426, 22.728], [1.068, 2.424, 22.738], [9.041, 9.434, 22.53], [3.83, 7.675, 24.487], [1.947, 4.269, 14.979], [1.639, 1.532, 17.368], [9.863, 1.811, 18.704], [6.636, 4.167, 24.55], [3.793, 9.435, 22.532], [1.053, 0.656, 19.023], [7.105, 0.313, 17.324], [3.828, 4.173, 24.498], [5.206, 7.669, 23.022], [7.788, 5.918, 24.12], [7.368, 5.662, 19.229], [1.391, 7.674, 24.54], [9.044, 2.422, 22.539], [5.2, 0.671, 23.02], [0.025, 4.312, 14.926], [2.526, 0.779, 20.355], [6.609, 3.656, 16.614], [10.45, 0.674, 23.023], [5.008, 0.69, 20.852], [10.479, 8.068, 14.929], [3.767, 9.449, 20.363], [6.641, 7.669, 24.546], [6.175, 7.462, 19.261], [6.225, 0.973, 18.987], [7.788, 9.423, 24.117], [3.752, 2.543, 20.408], [10.286, 0.676, 20.912], [7.641, 8.302, 14.68], [2.538, 5.921, 24.117], [6.315, 9.42, 22.732], [2.537, 2.422, 24.125], [9.076, 4.173, 24.494], [9.765, 6.309, 15.572], [1.384, 0.671, 24.549], [5.277, 9.359, 18.96], [10.251, 2.35, 14.706], [9.692, 4.165, 20.767], [7.781, 7.91, 20.347], [9.075, 0.671, 24.495], [7.735, 0.372, 20.287], [7.248, 2.657, 19.359], [8.971, 6.018, 20.366], [6.633, 0.671, 24.546], [4.495, 2.11, 18.559], [3.826, 0.674, 24.494], [1.387, 4.175, 24.552], [10.453, 7.674, 23.018], [8.868, 2.308, 20.37], [3.434, 5.721, 20.473], [10.452, 4.171, 23.026], [9.528, 8.166, 12.943], [9.043, 5.924, 22.534], [9.08, 7.675, 24.487], [3.795, 5.919, 22.534], [2.537, 9.426, 24.115], [3.793, 2.426, 22.54], [5.2, 4.168, 23.025], [10.312, 7.637, 20.842], [6.317, 5.917, 22.735], [0.957, 7.649, 18.997], [4.948, 7.671, 20.913], [3.934, 5.156, 16.387], [3.408, 5.957, 13.965], [4.108, 4.146, 12.07], [9.896, 10.046, 15.177], [9.506, 3.829, 16.653], [2.194, 6.149, 18.29], [4.639, 6.062, 18.818], [5.795, 2.719, 11.836], [3.409, 2.692, 16.402], [5.771, 8.946, 15.844], [10.348, 9.448, 18.855], [1.318, 8.41, 16.542], [8.028, 5.423, 17.037], [3.806, 7.773, 17.019], [0.95, 7.562, 11.394], [6.676, 7.418, 17.279], [5.228, 2.842, 14.41], [9.538, 0.853, 13.099], [4.87, 4.216, 20.94], [9.892, 6.389, 18.616], [9.201, 1.38, 16.523], [7.574, 1.725, 14.978], [0.963, 1.423, 12.189]]}, "structure_after_r2SCAN": {"cell_angstrom": [10.5, 10.5, 30.0], "elements": "O O O O Si O Si O O O O O Si O O Si Si Si O Si Si O O O Si O Si O O Si O O O Si O O O O O Si Si O O Si O O O O O Si Si O O O O O O Si Si O Si O O O Si Si O O Si O O Si O Hf Hf O O O O O O O O O O O O Hf O O Hf Hf O O O Hf Hf O O Hf O Hf Hf O Hf Hf Hf Hf O O Hf O Hf O O O O O O O O O O Hf O O O O Hf Hf Hf Hf O O O O Hf O Hf O O Hf O O La O O O O O Th La Th O O Th O La O O La O O Th O O", "tags": "0100111100100001010001101111000100100000111011001000101111110001101011012121122222111221122212221112111211211122221211112111212221121222222121111111111111111111111111", "positions_angstrom": [[7.958, 3.794, 7.808], [6.264, 8.789, 10.236], [5.118, 6.359, 5.508], [9.864, 5.05, 6.258], [2.895, 9.745, 9.724], [1.468, 7.314, 13.626], [3.77, 5.031, 10.675], [8.099, 2.562, 12.292], [9.252, 0.925, 7.96], [0.346, 1.408, 5.827], [7.319, 4.832, 11.676], [6.62, 9.999, 7.822], [1.799, 3.466, 8.771], [5.679, 4.941, 7.597], [5.818, 0.955, 5.649], [3.67, 6.057, 17.35], [1.825, 1.175, 6.504], [6.692, 10.067, 11.127], [1.164, 7.209, 6.715], [4.845, 2.131, 6.2], [5.746, 4.946, 5.964], [5.167, 5.941, 10.515], [9.837, 4.619, 12.899], [1.703, 10.051, 6.51], [1.02, 1.382, 10.574], [5.481, 0.462, 11.63], [7.944, 8.122, 13.019], [7.611, 4.226, 14.219], [5.318, 7.782, 7.838], [0.31, 5.913, 7.289], [3.46, 8.271, 6.163], [2.602, 5.995, 11.228], [8.858, 8.914, 8.989], [5.643, 9.071, 8.771], [6.966, 7.163, 12.2], [2.117, 8.838, 8.589], [7.311, 4.863, 5.5], [4.976, 3.59, 5.448], [1.847, 2.175, 7.792], [2.095, 8.552, 6.99], [8.382, 7.393, 8.387], [3.696, 9.988, 15.985], [7.745, 0.46, 10.248], [9.296, 1.217, 6.33], [4.915, 7.521, 14.372], [3.208, 4.038, 9.484], [4.357, 10.012, 9.089], [9.771, 6.56, 8.315], [7.692, 7.398, 7.029], [6.4, 3.652, 8.281], [5.002, 7.804, 6.238], [8.697, 2.614, 5.754], [7.692, 6.609, 9.711], [8.28, 0.032, 5.781], [10.264, 0.313, 10.25], [2.509, 9.284, 18.373], [0.841, 2.892, 9.965], [8.98, 10.495, 9.238], [8.337, 4.11, 12.715], [2.606, 8.942, 11.077], [6.719, 10.214, 6.185], [3.318, 1.574, 5.926], [5.481, 2.404, 7.71], [6.229, 3.44, 9.852], [2.809, 8.92, 16.77], [8.514, 4.124, 6.312], [2.34, 0.749, 9.904], [6.064, 8.851, 5.56], [6.74, 6.183, 10.909], [7.514, 9.628, 12.478], [1.253, 4.799, 8.022], [6.726, 2.99, 14.981], [6.359, 2.261, 22.542], [9.133, 9.309, 20.29], [7.824, 2.258, 23.935], [2.511, 7.506, 20.218], [2.502, 3.869, 19.98], [1.106, 5.761, 22.546], [1.106, 9.266, 22.542], [1.109, 2.264, 22.552], [9.082, 9.274, 22.344], [3.87, 7.515, 24.301], [1.989, 4.071, 14.821], [1.704, 1.355, 17.189], [9.981, 1.693, 18.55], [6.676, 4.006, 24.364], [3.833, 9.275, 22.346], [1.13, 0.499, 18.846], [7.148, 0.126, 17.146], [3.868, 4.013, 24.312], [5.246, 7.509, 22.836], [7.829, 5.758, 23.934], [7.432, 5.504, 19.066], [1.431, 7.514, 24.354], [9.084, 2.262, 22.353], [5.24, 0.511, 22.834], [0.069, 4.144, 14.769], [2.595, 0.63, 20.183], [6.631, 3.6, 16.461], [10.49, 0.514, 22.837], [5.08, 0.54, 20.67], [10.492, 7.937, 14.772], [3.831, 9.289, 20.167], [6.682, 7.509, 24.36], [6.242, 7.274, 19.106], [6.28, 0.814, 18.798], [7.829, 9.263, 23.931], [3.82, 2.39, 20.211], [10.347, 0.504, 20.739], [7.784, 8.064, 14.616], [2.578, 5.761, 23.931], [6.356, 9.26, 22.546], [2.577, 2.262, 23.94], [9.116, 4.013, 24.308], [9.852, 6.138, 15.404], [1.425, 0.511, 24.363], [5.34, 9.189, 18.792], [10.273, 2.186, 14.579], [9.756, 4.009, 20.593], [7.852, 7.753, 20.177], [9.116, 0.51, 24.309], [7.803, 0.21, 20.08], [7.336, 2.485, 19.134], [9.039, 5.868, 20.169], [6.673, 0.511, 24.36], [4.556, 1.947, 18.373], [3.867, 0.514, 24.308], [1.428, 4.015, 24.366], [10.494, 7.514, 22.832], [8.936, 2.151, 20.17], [3.481, 5.564, 20.279], [10.492, 4.011, 22.84], [9.563, 8.072, 12.772], [9.083, 5.764, 22.348], [9.121, 7.515, 24.302], [3.836, 5.759, 22.348], [2.578, 9.266, 23.93], [3.834, 2.266, 22.354], [5.241, 4.008, 22.839], [10.384, 7.489, 20.657], [6.357, 5.757, 22.549], [1.012, 7.502, 18.788], [5.0, 7.492, 20.737], [3.952, 5.024, 16.195], [3.416, 5.907, 13.817], [4.128, 4.145, 12.011], [9.936, 9.922, 15.024], [9.532, 3.671, 16.5], [2.248, 5.983, 18.127], [4.694, 5.89, 18.633], [5.765, 2.624, 11.783], [3.411, 2.552, 16.156], [5.858, 8.814, 15.717], [10.398, 9.308, 18.659], [1.36, 8.252, 16.409], [8.102, 5.328, 16.826], [3.858, 7.621, 16.86], [0.958, 7.503, 11.19], [6.754, 7.286, 17.144], [5.288, 2.778, 14.255], [9.576, 0.722, 12.939], [4.925, 4.062, 20.757], [9.949, 6.25, 18.424], [9.238, 1.248, 16.377], [7.584, 1.619, 14.869], [1.032, 1.414, 12.155]]}, "run_times": ["melt and quench of 2 cells with the learned potential PET-MAD, 64 runs (166 atoms): 2,621 to 6,286 s each on 4 vCPUs (AMD EPYC, Intel Xeon).", "r²SCAN relaxation, 128 runs (166 atoms): 142 to 2,035 s each on 16 vCPUs (AMD EPYC, Intel Xeon).", "HSE06 single point, 4 runs (166 atoms): 445 to 639 s each on 16 vCPUs (AMD EPYC)."]}